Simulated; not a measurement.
{"formula": "PdPtCu", "space_group": "I4mm", "property": "relaxed structure and formation energy", "method": {"name": "r²SCAN", "program": "dft", "known_error": "On alloys and other crystals with few anions or none in our tests, it missed measured formation enthalpies by 0.05 eV per atom and volumes by 1.5% on average. Its competing phases and elements may have used any of our builds. Put on one zero, their energies agreed within 0.13 meV per atom in nine of ten, but about one magnetic run in fifty ended in another state."}, "notes": ["A learned potential took the relaxation's first steps, and DFT finished it. No distortion of lower symmetry was looked for, except any that an order of spins or orbitals brings, so the crystal may be unstable against one.", "The values with spin–orbit coupling rest on a further run, with no atom moved. All the others leave it out.", "The hull is built from a list of measured and predicted phases of these elements, in the same method. Most of those were relaxed by a learned potential and then loosely by DFT, which in a few left the potential's cell as it was.", "In our tests the cohesive energies of 22 transition metals missed by 0.4 eV per atom on average, and a compound carries its elements' errors in proportion.", "The states at the Fermi level are averaged over about 0.1 eV.", "The formation energy is relative to fcc Pd (ferromagnetic in r²SCAN, unlike the real metal; the moments lower that metal by about 10 meV per Pd atom), fcc Pt and fcc Cu.", "Our list of phases has no other structure of this formula, so none was compared."], "caution": "Some of these results are doubtful; see the notes after them.", "structure": {"cell": {"a": 2.74, "c": 11.138}, "sites": [["Pd", "2a", 0, 0, 0], ["Pt", "2a", 0, 0, 0.3184], ["Cu", "2a", 0, 0, 0.6592]], "relaxed_in": "r²SCAN", "before_relaxation": {"source": "a calculated one from the Alexandria database", "space_group": "I4mm", "cell": {"a": 2.762, "c": 11.33}, "sites": [["Pd", "2a", 0, 0, 0], ["Pt", "2a", 0, 0, 0.3196], ["Cu", "2a", 0, 0, 0.6601]]}}, "values": {"formation_energy_eV_per_atom": -0.106, "energy_above_hull_meV_per_atom": 23, "cohesive_energy_eV_per_atom": 4.66, "band_gap_eV": 0.0, "states_at_fermi_level_per_eV_per_atom": 1.15, "unenhanced_sommerfeld_coefficient_mJ_per_K2_per_mol_of_atoms": 2.7, "density_g_per_cm3": 14.5, "volume_Å3_per_atom": 13.93, "magnetic_order": "none", "formation_energy_with_spin_orbit_eV_per_atom": -0.106, "band_gap_with_spin_orbit_eV": 0.0, "states_at_fermi_level_with_spin_orbit_per_eV_per_atom": 0.95, "dimensions_of_bonding": 3, "is_polar": true, "nearest_neighbours_Å": {"Pd–Cu": 2.63, "Pt–Cu": 2.63}, "neighbours": {"Pd": "4 Cu at 2.63 Å, 4 Pd at 2.74 Å and 4 Pt at 2.80 Å [cuboctahedron]", "Pt": "4 Cu at 2.63 Å, 4 Pt at 2.74 Å and 4 Pd at 2.80 Å [cuboctahedron]", "Cu": "4 Pt at 2.63 Å, 4 Pd at 2.63 Å and 4 Cu at 2.74 Å [cuboctahedron]"}, "lowest_mixture_of_other_formulas": [{"formula": "Pd2PtCu", "space_group": "Cmmm", "share_of_atoms": 0.667, "formation_energy_eV_per_atom": -0.102, "structure_is_from": "Alexandria"}, {"formula": "PtCu", "space_group": "R-3m", "share_of_atoms": 0.333, "formation_energy_eV_per_atom": -0.184, "structure_is_from": "the Materials Project"}], "energy_above_that_mixture_meV_per_atom": 23}, "notes_on_the_results": {"notes": ["The relaxed crystal is itself among the listed phases, one from Alexandria.", "No lower state came from starting with parallel or opposed spins.", "Spin–orbit coupling's change in the states at the Fermi level is so large that it may come from a sharp peak in the density of states, and is then unreliable."]}, "run_times": {"relaxation_and_ground_state": ["The learned potential PET-MAD, first guess at the structure, which DFT may not use (3 atoms): 10 s on 4 vCPUs (AMD EPYC).", "r²SCAN single point, 13 runs: from 5 s (3 atoms, 800 k-points, spin-polarised, light settings) to 23 s (6 atoms, 400 k-points, spin-polarised, light settings) on 4 vCPUs (AMD EPYC), summing to 2.9 min.", "r²SCAN relaxation (3 atoms, 1,125 k-points, 6 steps): 12 s on 4 vCPUs (AMD EPYC).", "r²SCAN relaxation (3 atoms, 5,400 k-points, 6 steps): 14 s on 16 vCPUs (AMD EPYC).", "r²SCAN single point with band energies (3 atoms, 1,125 k-points, bands at 387 k-points): 17 s on 4 vCPUs (AMD EPYC).", "r²SCAN single point with density of states (3 atoms, 3,087 k-points): 14 s on 4 vCPUs (AMD EPYC).", "r²SCAN+SOC single point with density of states (3 atoms, 3,087 k-points): 14 s on 16 vCPUs (AMD EPYC).", "Together these used 22 vCPU-minutes."]}}